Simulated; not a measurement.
{"material": "amorphous Hf₈₇Y₁₃ oxide", "family": "amorphous high-κ oxides", "design": {"base": "Hf", "second": "Y", "second_percent": 13, "third": null, "third_percent": 0, "fourth": null, "fourth_percent": 0, "nitrogen": 0}, "nominal_atomic_percent": {"Hf": 29.64, "O": 65.93, "Y": 4.43}, "method": "One cell of this glass, which learned potentials quenched from the melt and DFT then relaxed. One cell's values scatter about the glass's. Springs kept the hot anions from pairing. So fast a quench leaves more disorder than a real glass has, and the composition may really crystallise or unmix. VASP then calculated the cells in r²SCAN+rVV10 at one k-point, without spin. A cell counts as relaxed if no force is over 0.15 eV/Å. A learned potential proposes how the ions follow a strain or a field, and directions in which it slides are pinned. That can leave one cell's modulus a fifth too high. The moduli are Voigt's averages, an upper bound. Neighbours are counted within 1.32 times the cation's usual distance to its three nearest anions, and their means are over the cations. The mean bond length averages each kind of bond's median. The formation energy is from the elements' crystals and molecules, whose runs had their own cutoff and k-meshes, with no correction. The electrons' responses are plain r²SCAN's. The spectrum is of independent electrons on a finer mesh, with the empty bands raised by HSE06's shift. Tauc's line is fitted where α is 30,000 to 200,000 per cm, and no gap is given where it ends well below the cells' lowest transitions. The index is at 633 nm, from ε∞ in a finite field, with that spectrum's dispersion.", "check_against_measurements": {"summary": "Against measurements on dense films and bulk glasses of oxides and oxynitrides, this method's mean error, and its root-mean-square error in a change, were: density 1% low and 5% (45 cases); Young's modulus 18% low and 21% (29 cases); index 1% high and 3% (34 cases); dielectric constant κ 3% low and 37% (76 cases); Tauc gap 13% low and 23% (31 cases, and 1 with no value). Over amorphous materials of all sorts, they were 1% high and 2% for 50 bond lengths, and 1% high and 13% for 53 coordination numbers. No formation energy or thermal conductivity was compared.", "properties": {"density": {"bar": "met", "least_change_taken_as_resolved": "12%"}, "Young's modulus": {"bar": "missed, with an error in a change of 21% (23% among films), against a bar of 11% and 64% for predicting no change", "least_change_taken_as_resolved": "26%"}, "refractive index": {"bar": "missed, with an error in a change of 4.1% among films, against a bar of 3.5% and 19% for predicting no change", "least_change_taken_as_resolved": "7%"}, "dielectric constant κ": {"bar": "missed, with an error in a change of 37% (45% among films), against a bar of 15% and 90% for predicting no change", "least_change_taken_as_resolved": "57%"}, "Tauc gap": {"bar": "missed, with an error in a change of 23%, against a bar of 9% and 39% for predicting no change", "least_change_taken_as_resolved": "26%"}, "mean bond length": {"bar": "missed, with an error in a change of 2.7% among films, against a bar of 2% and 22% for predicting no change", "least_change_taken_as_resolved": "4%"}, "mean coordination number": {"bar": "missed, with an error in a change of 13% (15% among films), against a bar of 10% and 69% for predicting no change", "least_change_taken_as_resolved": "17%"}}}, "atoms_in_the_cell": {"Hf": 30, "O": 66, "Y": 4}, "density_g_per_cm3": 9.021, "youngs_modulus_gpa": 152.398, "mean_coordination": 6.559, "mean_bond_length_angstrom": 2.134, "formation_energy_ev_per_atom": -3.742, "static_dielectric_constant": 17.888, "refractive_index": 2.082, "tauc_gap_ev": 5.408, "bulk_modulus_gpa": 131.579, "shear_modulus_gpa": 58.302, "electronic_dielectric_constant": 4.21, "hse06_gap_between_levels_at_gamma_ev": 5.312, "failures": [], "structure_from_the_learned_potential": {"cubic_cell_side_angstrom": 10.838, "positions_angstrom": {"Hf": [[8.774, 7.17, 9.53], [0.723, 3.448, 5.752], [9.773, 7.306, 2.582], [6.603, 1.849, 7.937], [6.35, 5.552, 7.203], [4.674, 8.691, 4.727], [1.618, 4.515, 0.232], [10.077, 6.434, 5.72], [3.934, 1.827, 10.742], [2.867, 7.194, 2.145], [6.152, 7.228, 1.363], [7.02, 6.218, 4.204], [3.115, 9.655, 9.323], [5.935, 0.95, 4.946], [7.024, 8.969, 7.15], [3.449, 5.466, 5.245], [1.043, 6.451, 8.338], [6.18, 0.344, 1.828], [8.45, 3.457, 5.587], [9.451, 4.129, 8.875], [6.511, 9.6, 10.087], [6.636, 3.95, 10.625], [10.24, 9.627, 7.568], [1.032, 1.508, 1.484], [3.119, 0.306, 3.538], [0.929, 1.253, 8.9], [9.029, 1.615, 0.086], [9.557, 3.686, 2.654], [1.514, 8.746, 5.103], [0.181, 9.121, 0.269]], "O": [[7.813, 4.113, 3.732], [7.757, 6.793, 2.417], [6.373, 9.239, 1.354], [1.221, 5.371, 6.529], [1.54, 6.412, 0.972], [10.415, 2.676, 9.849], [5.666, 2.28, 1.145], [10.011, 2.354, 4.591], [5.276, 7.386, 3.275], [4.478, 1.872, 3.826], [7.623, 0.25, 0.303], [2.702, 8.935, 3.204], [6.003, 5.097, 1.313], [3.132, 10.14, 5.318], [4.955, 8.765, 8.93], [3.032, 0.958, 1.592], [9.744, 6.119, 7.829], [3.148, 0.894, 9.019], [4.202, 7.2, 0.699], [5.055, 1.957, 6.622], [6.088, 7.438, 5.76], [0.186, 10.17, 5.567], [0.531, 7.292, 4.062], [0.787, 3.432, 1.858], [10.696, 8.151, 9.213], [5.813, 5.157, 9.169], [8.835, 7.385, 4.447], [5.046, 10.302, 3.384], [5.383, 4.969, 4.689], [7.279, 7.103, 7.957], [4.891, 10.794, 10.768], [8.031, 5.526, 5.869], [1.469, 2.45, 7.392], [6.605, 10.753, 8.297], [3.514, 3.84, 0.765], [0.483, 7.857, 6.68], [1.182, 0.811, 3.407], [2.713, 3.595, 5.366], [9.972, 0.621, 8.195], [10.285, 4.722, 4.682], [8.325, 3.269, 1.036], [2.558, 7.746, 8.629], [9.84, 1.533, 2.017], [9.92, 3.501, 7.013], [8.351, 9.132, 8.927], [2.155, 9.203, 0.188], [8.199, 5.215, 9.996], [3.182, 5.525, 3.201], [7.872, 2.577, 9.465], [3.183, 7.474, 5.467], [0.113, 5.227, 9.769], [5.209, 2.675, 9.308], [5.823, 10.002, 5.819], [7.366, 0.73, 3.419], [1.345, 10.148, 8.358], [0.019, 0.296, 0.003], [8.667, 9.375, 6.282], [7.557, 1.644, 5.978], [7.281, 3.774, 7.349], [6.87, 7.573, 10.385], [10.026, 5.449, 2.061], [2.544, 5.052, 9.221], [1.875, 2.331, 10.527], [4.307, 5.3, 7.101], [10.522, 9.305, 2.266], [9.513, 7.726, 0.543]], "Y": [[9.81, 0.224, 3.933], [4.707, 3.846, 2.615], [4.2, 6.549, 9.43], [3.535, 3.173, 7.636]]}}, "structure_relaxed_by_dft": {"cubic_cell_side_angstrom": 10.759, "positions_angstrom": {"Hf": [[8.759, 7.052, 9.5], [0.729, 3.482, 5.643], [9.738, 7.146, 2.395], [6.724, 1.83, 7.843], [6.219, 5.518, 7.21], [4.668, 8.568, 4.729], [1.074, 4.417, 0.224], [9.741, 6.765, 5.639], [4.022, 1.57, 10.541], [2.758, 7.14, 2.053], [6.123, 7.194, 1.328], [6.922, 5.982, 4.008], [3.203, 9.45, 9.146], [6.055, 0.91, 4.887], [6.896, 8.747, 7.169], [3.262, 5.48, 5.387], [1.01, 6.392, 8.236], [6.168, 0.365, 1.826], [8.467, 3.55, 5.548], [9.328, 4.136, 8.742], [6.589, 9.51, 10.003], [6.581, 3.878, 10.619], [10.184, 9.531, 7.603], [1.165, 1.38, 1.489], [3.22, 0.324, 3.585], [1.039, 1.214, 8.834], [9.091, 1.542, 10.733], [9.52, 3.559, 2.591], [1.501, 8.771, 5.108], [0.241, 8.995, 0.357]], "O": [[7.794, 4.013, 3.661], [7.728, 6.305, 2.139], [6.476, 9.201, 1.369], [1.43, 5.296, 6.455], [0.966, 7.347, 1.305], [10.518, 2.924, 9.893], [5.506, 2.321, 1.069], [10.021, 2.442, 4.43], [5.435, 7.347, 3.294], [4.619, 1.866, 3.79], [7.54, 0.369, 0.244], [2.823, 8.805, 3.279], [5.573, 5.039, 1.21], [3.181, 10.134, 5.361], [5.138, 8.786, 8.63], [3.205, 1.087, 1.667], [9.69, 6.002, 7.666], [3.205, 0.841, 8.789], [4.169, 7.461, 0.69], [5.17, 1.833, 6.516], [5.841, 7.275, 5.916], [0.048, 10.122, 5.605], [0.343, 7.425, 4.111], [0.943, 3.26, 1.989], [10.66, 8.131, 9.177], [5.701, 5.073, 9.18], [8.554, 7.346, 4.107], [5.082, 10.206, 3.364], [5.224, 4.863, 4.523], [7.273, 6.934, 7.992], [4.855, 10.551, 10.642], [7.844, 5.56, 5.767], [1.459, 2.322, 7.224], [6.734, 10.687, 8.176], [2.788, 5.167, 0.905], [0.557, 7.82, 6.686], [1.243, 0.589, 3.359], [2.687, 3.486, 5.091], [9.895, 0.62, 8.398], [10.121, 4.861, 4.779], [8.258, 3.161, 1.02], [2.623, 7.507, 8.778], [9.849, 1.533, 1.931], [9.913, 3.371, 6.977], [8.33, 9.044, 8.881], [2.211, 9.488, 0.081], [8.089, 5.137, 9.962], [2.997, 5.697, 3.392], [7.949, 2.575, 9.352], [3.116, 7.501, 5.594], [10.597, 5.574, 9.807], [5.248, 2.576, 9.204], [6.017, 9.83, 5.664], [7.435, 0.729, 3.328], [1.407, 10.055, 8.166], [0.136, 0.349, 10.744], [8.756, 8.586, 6.394], [7.667, 1.647, 5.914], [7.333, 3.814, 7.323], [6.849, 7.515, 10.305], [10.257, 5.235, 1.77], [2.12, 4.805, 9.12], [2.072, 2.355, 10.503], [4.228, 5.002, 7.1], [10.235, 9.361, 2.257], [9.27, 7.816, 0.544]], "Y": [[9.736, 0.18, 3.791], [4.274, 3.905, 2.719], [3.873, 5.971, 9.801], [3.553, 2.881, 7.418]]}}, "run_times": ["melt and quench on the learned potential PET-MAD-S 1.6, 4 runs (97 to 100 atoms): 3,780 to 7,882 s each on 4 vCPUs (AMD EPYC, Intel Xeon).", "r²SCAN+rVV10 relaxation in VASP, 6 runs (97 to 102 atoms): 290 to 1,684 s each on 16 vCPUs (AMD EPYC, Intel Xeon).", "r²SCAN response to a field in VASP, 4 runs (97 to 102 atoms): 911 to 2,289 s each on 16 vCPUs (AMD EPYC).", "r²SCAN+rVV10 force constants in VASP, 4 runs (97 to 102 atoms): 528 to 783 s each on 16 vCPUs (AMD EPYC, Intel Xeon).", "r²SCAN+rVV10 elastic constants in VASP, 5 runs (97 to 102 atoms): 756 to 1,133 s each on 16 vCPUs (AMD EPYC).", "HSE06 levels in VASP, 4 runs (97 to 102 atoms): 254 to 394 s each on 16 vCPUs (AMD EPYC, Intel Xeon).", "r²SCAN optical spectrum in VASP, 4 runs (97 to 102 atoms): 662 to 946 s each on 16 vCPUs (AMD EPYC, Intel Xeon).", "melt and quench on the learned potential PET-MAD-S 1.6 (with VASP's single points, to correct its pressure), 2 runs (97 to 102 atoms): 3,933 to 6,310 s each on 4 vCPUs (Intel Xeon).", "r²SCAN+rVV10 elastic constants in VASP, with no result: 976 s on 16 vCPUs (AMD EPYC)."]}